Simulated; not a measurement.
{"formula": "Tl3Zn2CrF9", "space_group": "C2/m", "property": "refractive index and optical absorption", "method": {"name": "r²SCAN+U by independent particles, moved to HSE06's gap, without excitons, local fields, phonons or spin–orbit coupling", "program": "dft", "known_error": "We have no test on magnets, and in our tests on 54 other crystals with direct gaps over 1.2 eV, it missed the refractive index measured below the gap by 3% on average."}, "notes": ["In a magnet one shift for all transitions is crude, and those within an ion's own shell, which colour many such crystals, are missing. If p, d or f levels of Tl form a band edge, spin–orbit coupling mixes them, which can brighten a weak or forbidden transition, though not one that parity forbids, and can shrink the spread between polarisations.", "Spin–orbit coupling, which is left out, narrows the band gap by an estimated 0.09 eV, and may move the onsets by as much.", "The onsets share the error of HSE06's gap. In our tests on 44 magnetic insulators of 3d metals, HSE06 missed the measured gap, mostly an edge of absorption, by 0.7 eV on average, and was usually too wide.", "Coordinates of k are in the reciprocal axes of the conventional cell.", "The remaining notes are on the crystal's structure and ground state.", "In our tests on five chlorides and bromides, the gap in r²SCAN with a U was up to 1.5 eV too narrow. We have tested no fluoride, whose gap may be several eV too narrow.", "r²SCAN+U can choose the wrong magnetic order, or give one to a crystal that really has none.", "With a U, an order of the d orbitals can distort a crystal far more than it really does."], "caution": "Some of these results are doubtful; see the notes after them.", "values": {"refractive_index_at_long_wavelengths": 1.8, "electronic_permittivity": 3.23, "refractive_index_at_589_nm": 1.83, "refractive_index_at_589_nm_by_polarisation": {"along c": 1.83, "along b": 1.83, "perpendicular to the bc plane": 1.85}, "birefringence_at_long_wavelengths": 0.012, "birefringence_at_589_nm": 0.021, "abbe_number": 27, "onset_of_direct_absorption_at_1_per_μm_eV": 3.05, "onset_above_band_gap_eV": 0.19, "onset_of_direct_absorption_at_10_per_μm_eV": 5.9, "direct_absorption_at_589_nm_per_μm": 0, "efficiency_of_an_ideal_solar_cell_0.5_μm_thick_by_direct_absorption_percent": 3.1}, "structure": {"cell": {"a": 10.36, "b": 5.781, "c": 7.232, "beta": 92.95}, "sites": [["Tl", "2a", 0, 0, 0], ["Tl", "4i", 0.3284, 0, 0.6673], ["Zn", "4i", 0.3378, 0, 0.1616], ["Cr", "2c", 0, 0, 0.5], ["F", "2b", 0, 0.5, 0], ["F", "4e", 0.25, 0.25, 0], ["F", "4i", 0.1879, 0, 0.3233], ["F", "8j", 0.0743, 0.2472, 0.6702]], "relaxed_in": "r²SCAN+U (U = 1 eV on Cr)", "starting_structure": "a calculated one from the Alexandria database"}, "ground_state": {"method": "r²SCAN+U", "program": "dft", "energy_above_hull_meV_per_atom": 27, "magnetic_order": "ferromagnetic", "kind_of_order_is_decided_in_this_method": false}, "notes_on_the_results": {"notes": ["Every transition is moved up by 1.32 eV, which makes the least direct gap 3.04 eV, as in HSE06. The band gap in HSE06 is 2.86 eV, and without a phonon or the flip of a spin nothing is absorbed between the two.", "The transition across r²SCAN+U's least direct gap, at the zone-boundary point k = (0.5, 0.5, −0.5), is forbidden or nearly so: its Kane energy 2|p|²/m is under 0.01 eV. The first transition at that point whose mean Kane energy is 1 eV or more lies 2.49 eV higher.", "Some polarisation reaches 1 per μm at 3.04 eV, but from 3.81 to 4.02 eV none does, and only at 4.22 eV do they all. The first polarisation lies along a and the last at 20° from a, 18° apart. In between, the strongest absorption falls back to 0.39 per μm, at 3.97 eV.", "Up to 10 eV, the mean ε₂, smoothed by 0.1 eV, has 5 peaks, of which the lowest in energy and the most prominent are 0.28 at 3.3 eV, 4.1 at 7.5 eV, 3.6 at 8.6 eV and 5.3 at 9.8 eV.", "Sunlight (AM1.5G) offers 2.7 mA/cm² above the band gap of 2.86 eV, of which a film 500 nm thick on a mirror, with no reflection at its front, absorbs 1.3 by direct transitions. With only the radiative loss of a perfect absorber with that gap, a film's efficiency would be 3.1%.", "A weaker band lies below the main absorption, and the onset at 1 per μm may be either's.", "The remaining notes are on the crystal's structure and ground state.", "The crystal's relaxation began in space group P-3m1 with 15 atoms in the primitive cell, and didn't keep that symmetry.", "The magnetic order is undecided, since the lowest states are too close to rank with confidence.", "The gap depends on the order: in r²SCAN+U and on the same k-points, another state, with opposed spins and no net moment, has a gap that is 0.08 eV wider."]}, "run_times": {"this_property": ["HSE06 single point with band energies (15 atoms, 36 k-points, bands at 5 k-points, spin-polarised): 43 s on 16 vCPUs (Intel Xeon).", "r²SCAN+U single point with independent-particle optics (15 atoms, 240 k-points, 120-point k-mesh for the optics, 124 bands, k·p interpolation between the k-points, spin-polarised): 48 s on 16 vCPUs (Intel Xeon).", "r²SCAN+U single point with independent-particle optics (15 atoms, 240 k-points, 1 k-point for the optics, 27 empty bands, spin-polarised): 85 s on 16 vCPUs (Intel Xeon).", "Together these used 47 vCPU-minutes."]}}